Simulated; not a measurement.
{"formula": "C16H24Br2O8", "space_group": "P-1", "property": "relaxed structure and formation energy", "method": {"name": "r²SCAN+rVV10", "program": "dft", "known_error": "On molecular and organic crystals with hydrogen in our tests, none with a Hubbard U, it put 14 formation energies 0.1 eV per atom below their measured enthalpies, and made volumes 5% too small, on average. Its competing phases and elements may have used any of our builds. Put on one zero, their energies agreed within 0.13 meV per atom in nine of ten, but about one magnetic run in fifty ended in another state."}, "notes": ["The hull is built from a list of measured and predicted phases of these elements, in the same method. Most of those were relaxed by a learned potential and then loosely by DFT, which in a few left the potential's cell as it was.", "The formation energy leaves out zero-point energy, which matters with so much hydrogen.", "The cohesive energy is relative to free atoms, and not to free molecules.", "An organic compound can lie far above the hull and still keep, since its bonds change only over high barriers.", "The groups are judged by their atoms' distances, and leave out bonds to metals.", "A label such as C1 counts that element's sites, in the structure's order.", "The formation energy is relative to graphite, H₂ molecules, O₂ molecules and solid Br₂.", "Our list of phases has no other structure of this formula, so none was compared.", "In a crystal of molecules, the gap in r²SCAN+rVV10 was typically 35 to 45% narrower than by G₀W₀ in our tests."], "values": {"formation_energy_eV_per_atom": -0.397, "energy_above_hull_meV_per_atom": 201, "cohesive_energy_eV_per_atom": 4.5, "band_gap_eV": 3.32, "gap_is_direct": false, "least_direct_gap_eV": 3.33, "density_g_per_cm3": 1.78, "volume_Å3_per_atom": 9.41, "magnetic_order": "none", "covalent_groups_of_non_metals_per_formula_unit": {"C12H12Br2O6": 1, "C2H6O": 2}, "dimensions_of_bonding": 0, "is_polar": false, "nearest_neighbours_Å": {"H–O": 0.98, "C–H": 1.09, "C–O": 1.22, "C–C": 1.39, "C–Br": 1.89}, "neighbours": {"C1": "2 C at 1.39 and 1.40 Å (121° apart) and 1 Br at 1.89 Å", "C2": "3 C (1 at 1.39, 1 at 1.40 and 1 at 1.50 Å)", "C3": "1 O at 1.34 Å and 2 C at 1.40 Å", "C4 and C6": "3 H at 1.09 Å and 1 C at 1.50 to 1.51 Å", "C5": "2 O at 1.22 and 1.32 Å (125° apart) and 1 C at 1.50 Å", "C7 and C8": "2 H at 1.09 to 1.10 Å (108 to 109° apart), 1 O at 1.44 to 1.46 Å and 1 C at 1.50 to 1.51 Å (O–C–C 106 to 111°)", "H1, H2, H3, H4, H5, H6, H7, H10, H11 and H12": "1 C at 1.09 to 1.10 Å", "H8": "1 O at 0.98 Å, facing 1 O at 1.80 Å (O–H···O 172°)", "H9": "1 O at 1.00 Å, facing 1 O at 1.63 Å (O–H···O 156°)", "O1": "2 C at 1.32 and 1.46 Å (118° apart)", "O2": "1 C at 1.22 Å", "O3 and O4": "1 H at 0.98 to 1.00 Å and 1 C at 1.34 to 1.44 Å", "Br": "1 C at 1.89 Å"}, "lowest_mixture_of_other_formulas": [{"formula": "(H3O)Br·3H2O", "space_group": "P2_1", "share_of_atoms": 0.56, "formation_energy_eV_per_atom": -0.999, "structure_is_from": "the Materials Project"}, {"formula": "C", "share_of_atoms": 0.29}, {"formula": "CH4", "space_group": "I-43m", "share_of_atoms": 0.15, "formation_energy_eV_per_atom": -0.258, "structure_is_from": "the Materials Project"}], "energy_above_that_mixture_meV_per_atom": 201}, "structure": {"cell": {"a": 7.581, "b": 7.99, "c": 8.943, "alpha": 115.59, "beta": 97.42, "gamma": 98.96}, "sites": [["C", "2i", 0.073, 0.0355, 0.1638], ["C", "2i", 0.099, 0.0851, 0.9215], ["C", "2i", 0.1765, 0.1222, 0.0868], ["C", "2i", 0.1649, 0.5933, 0.3673], ["C", "2i", 0.2071, 0.1863, 0.8436], ["C", "2i", 0.2783, 0.6877, 0.9614], ["C", "2i", 0.2992, 0.4903, 0.8514], ["C", "2i", 0.3642, 0.6858, 0.4539], ["H", "2i", 0.0819, 0.6979, 0.4116], ["H", "2i", 0.1148, 0.4756, 0.3943], ["H", "2i", 0.1341, 0.691, 0.9444], ["H", "2i", 0.1473, 0.5376, 0.2299], ["H", "2i", 0.2426, 0.4409, 0.7169], ["H", "2i", 0.3337, 0.7332, 0.0955], ["H", "2i", 0.3517, 0.788, 0.9255], ["H", "2i", 0.3482, 0.8849, 0.6762], ["H", "2i", 0.4201, 0.2209, 0.2472], ["H", "2i", 0.4177, 0.7966, 0.4193], ["H", "2i", 0.4406, 0.477, 0.8664], ["H", "2i", 0.4473, 0.5806, 0.4166], ["O", "2i", 0.1939, 0.3653, 0.9057], ["O", "2i", 0.2968, 0.1149, 0.7392], ["O", "2i", 0.3431, 0.2398, 0.1584], ["O", "2i", 0.3906, 0.7667, 0.6354], ["Br", "2i", 0.1732, 0.0774, 0.3852]], "relaxed_in": "r²SCAN+rVV10", "before_relaxation": {"source": "a measured one from the Crystallography Open Database", "space_group": "P-1", "cell": {"a": 8.002, "b": 8.232, "c": 8.966, "alpha": 116.82, "beta": 96.1, "gamma": 102.29}, "sites": [["C", "2i", 0.0708, 0.0293, 0.1611], ["C", "2i", 0.0998, 0.0886, 0.926], ["C", "2i", 0.174, 0.119, 0.0879], ["C", "2i", 0.1765, 0.6037, 0.3876], ["C", "2i", 0.2084, 0.1938, 0.8512], ["C", "2i", 0.2729, 0.6853, 0.9611], ["C", "2i", 0.2927, 0.491, 0.8541], ["C", "2i", 0.3702, 0.7054, 0.4634], ["H", "2i", 0.1098, 0.6961, 0.4283], ["H", "2i", 0.14, 0.5079, 0.4233], ["H", "2i", 0.1481, 0.6786, 0.9423], ["H", "2i", 0.1538, 0.5413, 0.262], ["H", "2i", 0.2454, 0.4437, 0.7306], ["H", "2i", 0.3199, 0.7299, 0.0828], ["H", "2i", 0.3376, 0.7742, 0.9278], ["H", "2i", 0.378, 0.897, 0.6855], ["H", "2i", 0.3908, 0.205, 0.229], ["H", "2i", 0.4069, 0.8012, 0.4261], ["H", "2i", 0.4181, 0.4952, 0.8719], ["H", "2i", 0.4375, 0.6123, 0.4196], ["O", "2i", 0.1928, 0.3674, 0.9113], ["O", "2i", 0.2975, 0.1279, 0.7503], ["O", "2i", 0.3406, 0.2367, 0.1631], ["O", "2i", 0.4105, 0.7977, 0.647], ["Br", "2i", 0.1638, 0.0676, 0.3791]]}}, "measured": ["Measured at 150 K: a = 8.002 Å, b = 8.232 Å, c = 8.966 Å, α = 116.82°, β = 96.10° and γ = 102.29° (Acta Crystallographica B, 1996; COD 2101567). The relaxed volume is 6.0% smaller. In the measured cell, the relaxed fractional coordinates put every atom within 0.29 Å of its measured place."], "notes_on_the_results": {"notes": ["DFT reaches this structure both by itself and after a learned potential has taken the relaxation's first steps. No distortion of lower symmetry was looked for, except any that an order of spins or orbitals brings, so the crystal may be unstable against one.", "Its volume ends 6% smaller than in the measured structure from which it began. The calculation leaves out thermal and zero-point expansion.", "The strongest bonds, judged by their lengths, form separate C₁₂H₁₂O₆Br₂ and C₂H₆O groups, and the shortest contact between those is H–O at 1.63 Å. Between atoms other than H it is O–O at 2.58 Å.", "No moments survive from a start with parallel spins.", "The band gap is indirect, from the zone-boundary point k = (0.5, 0, −0.5) to the zone-boundary point k = (0.5, −0.5, 0). The least direct gap lies at the zone-boundary point k = (0.5, 0, 0). Here k is in the reciprocal axes of the conventional cell."]}, "run_times": {"relaxation_and_ground_state": ["The learned potential PET-MAD, first guess at the structure, which DFT may not use (50 atoms): 57 s on 4 vCPUs (AMD EPYC).", "r²SCAN+rVV10 single point, 2 runs (50 atoms, 3×3×3 k-mesh, spin-polarised): 11 to 13 s each on 16 vCPUs (AMD EPYC).", "r²SCAN+rVV10 relaxation, 5 runs (50 atoms): from 11 s (3×3×3 k-mesh, 2 steps) to 32 s (3×3×3 k-mesh, 16 steps) on 16 vCPUs (AMD EPYC), summing to 1.8 min.", "r²SCAN+rVV10 single point with band energies, 3 runs (50 atoms, 3×3×3 k-mesh): from 9 s (bands at 15 k-points) to 21 s (bands at 94 k-points) on 16 vCPUs (AMD EPYC), summing to 42 s.", "Together these used 50 vCPU-minutes."]}}